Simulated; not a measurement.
{"series": "Ions by the loss of vinyl from GaMeₙ(vinyl), in the gas", "what_changes": "the number of Me ligands, n", "about": "These values are gathered from the members' own records, and the series may have further members that aren't given here. A pair of members is compared in the methods that have both. The methods disagree on it if two put it in opposite orders, each by more than any stated margin, and it's otherwise too close to tell if one is within that margin. Signs are counted likewise. A percentage is null where the mean size is within the margin. Agreement between methods doesn't show that they're right.", "quantities": [{"quantity": "the threshold at 0 K of dissociative attachment, with the electron on what is lost, in eV", "methods_and_checks": ["A threshold is the least energy that an electron has to bring for the parts at rest, with no barrier or resonance calculated, and a negative one means that the step gives out energy. Single points in PySCF, in a triple-zeta basis with diffuse functions (quadruple zeta for CCSD(T)), on ωB97X-D3(BJ) structures, with a shared spin–orbit shift and, unless the value is vertical, zero-point energy. A member may never have been made. Each ion has the lowest form that any start reached. Other isomers weren't searched for, and may lie lower. Thresholds of attachment aren't checked against measurements."], "members": [{"member": "e⁻ + Ga(vinyl) → Ga + C2H3⁻", "ωB97M-V": 2.33, "PBE0-D3(BJ)": 2.43, "r²SCAN-D4": 2.39, "B2GP-PLYP-D3(BJ)": 2.48, "CCSD(T)": 2.38}, {"member": "e⁻ + GaMe(vinyl) → GaMe + C2H3⁻", "ωB97M-V": 1.01, "PBE0-D3(BJ)": 1.26, "r²SCAN-D4": 1.3, "B2GP-PLYP-D3(BJ)": 1.2, "CCSD(T)": 1.07}, {"member": "e⁻ + GaMe2(vinyl) → GaMe2 + C2H3⁻", "ωB97M-V": 2.91, "PBE0-D3(BJ)": 2.97, "r²SCAN-D4": 2.89, "B2GP-PLYP-D3(BJ)": 3.03, "CCSD(T)": 3.01}], "agreement": {"margin": 0.05, "all methods": {"on_each_member's_sign": {"agree": 3, "disagree": 0}, "on_each_pair's_order": {"agree": 3, "disagree": 0}}, "PBE0-D3(BJ) against ωB97M-V": {"on_each_member's_sign": {"agree": 3, "disagree": 0}, "on_each_pair's_order": {"agree": 3, "disagree": 0}, "mean_difference": 0.137, "mean_absolute_difference_as_percent_of_the_mean_size": 6.6, "mean_absolute_difference_in_changes_between_members_as_percent_of_their_mean_size": 10.0}, "r²SCAN-D4 against ωB97M-V": {"on_each_member's_sign": {"agree": 3, "disagree": 0}, "on_each_pair's_order": {"agree": 3, "disagree": 0}, "mean_difference": 0.11, "mean_absolute_difference_as_percent_of_the_mean_size": 5.9, "mean_absolute_difference_in_changes_between_members_as_percent_of_their_mean_size": 16.3}, "B2GP-PLYP-D3(BJ) against ωB97M-V": {"on_each_member's_sign": {"agree": 3, "disagree": 0}, "on_each_pair's_order": {"agree": 3, "disagree": 0}, "mean_difference": 0.153, "mean_absolute_difference_as_percent_of_the_mean_size": 7.4, "mean_absolute_difference_in_changes_between_members_as_percent_of_their_mean_size": 3.7}, "CCSD(T) against ωB97M-V": {"on_each_member's_sign": {"agree": 3, "disagree": 0}, "on_each_pair's_order": {"agree": 3, "disagree": 0}, "mean_difference": 0.07, "mean_absolute_difference_as_percent_of_the_mean_size": 3.4, "mean_absolute_difference_in_changes_between_members_as_percent_of_their_mean_size": 2.6}}}, {"quantity": "the threshold at 0 K of dissociative ionisation, in eV", "methods_and_checks": ["A threshold is the least energy that an electron has to bring for the parts at rest, with no barrier or resonance calculated, and a negative one means that the step gives out energy. Single points in PySCF, in a triple-zeta basis with diffuse functions (quadruple zeta for CCSD(T)), on ωB97X-D3(BJ) structures, with a shared spin–orbit shift and, unless the value is vertical, zero-point energy. A member may never have been made. Each ion has the lowest form that any start reached. Other isomers weren't searched for, and may lie lower. The check that follows covers only the members that are marked as within it. On 16 measured thresholds of dissociative ionisation (of halomethanes, three hydrides and three carbonyls), ωB97M-V is off by a mean of 0.25 eV (2.1%), which passes the limit of 3% that was set beforehand, as do its trends."], "members": [{"member": "e⁻ + Ga(vinyl) → Ga⁺ + C2H3 + 2 e⁻", "ωB97M-V": 8.95, "PBE0-D3(BJ)": 8.99, "r²SCAN-D4": 9.02, "B2GP-PLYP-D3(BJ)": 9.02, "CCSD(T)": 9.02}, {"member": "e⁻ + GaMe(vinyl) → GaMe⁺ + C2H3 + 2 e⁻", "ωB97M-V": 9.53, "PBE0-D3(BJ)": 9.5, "r²SCAN-D4": 9.48, "B2GP-PLYP-D3(BJ)": 9.56, "CCSD(T)": 9.62}, {"member": "e⁻ + GaMe2(vinyl) → GaMe2⁺ + C2H3 + 2 e⁻", "ωB97M-V": 9.5, "PBE0-D3(BJ)": 9.4, "r²SCAN-D4": 9.35, "B2GP-PLYP-D3(BJ)": 9.51, "CCSD(T)": 9.63}], "agreement": {"margin": 0.05, "all methods": {"on_each_member's_sign": {"agree": 3, "disagree": 0}, "on_each_pair's_order": {"agree": 2, "disagree": 0, "too_close_to_tell": 1}}, "PBE0-D3(BJ) against ωB97M-V": {"on_each_member's_sign": {"agree": 3, "disagree": 0}, "on_each_pair's_order": {"agree": 2, "disagree": 0, "too_close_to_tell": 1}, "mean_difference": -0.03, "mean_absolute_difference_as_percent_of_the_mean_size": 0.6, "mean_absolute_difference_in_changes_between_members_as_percent_of_their_mean_size": 24.1}, "r²SCAN-D4 against ωB97M-V": {"on_each_member's_sign": {"agree": 3, "disagree": 0}, "on_each_pair's_order": {"agree": 2, "disagree": 0, "too_close_to_tell": 1}, "mean_difference": -0.0433, "mean_absolute_difference_as_percent_of_the_mean_size": 1.0, "mean_absolute_difference_in_changes_between_members_as_percent_of_their_mean_size": 37.9}, "B2GP-PLYP-D3(BJ) against ωB97M-V": {"on_each_member's_sign": {"agree": 3, "disagree": 0}, "on_each_pair's_order": {"agree": 2, "disagree": 0, "too_close_to_tell": 1}, "mean_difference": 0.0367, "mean_absolute_difference_as_percent_of_the_mean_size": 0.4, "mean_absolute_difference_in_changes_between_members_as_percent_of_their_mean_size": 10.3}, "CCSD(T) against ωB97M-V": {"on_each_member's_sign": {"agree": 3, "disagree": 0}, "on_each_pair's_order": {"agree": 2, "disagree": 0, "too_close_to_tell": 1}, "mean_difference": 0.0967, "mean_absolute_difference_as_percent_of_the_mean_size": 1.0, "mean_absolute_difference_in_changes_between_members_as_percent_of_their_mean_size": 10.3}}}, {"quantity": "the threshold at 0 K of dissociative attachment, with the electron on what remains, in eV", "methods_and_checks": ["A threshold is the least energy that an electron has to bring for the parts at rest, with no barrier or resonance calculated, and a negative one means that the step gives out energy. Single points in PySCF, in a triple-zeta basis with diffuse functions (quadruple zeta for CCSD(T)), on ωB97X-D3(BJ) structures, with a shared spin–orbit shift and, unless the value is vertical, zero-point energy. A member may never have been made. Each ion has the lowest form that any start reached. Other isomers weren't searched for, and may lie lower. Thresholds of attachment aren't checked against measurements."], "members": [{"member": "e⁻ + Ga(vinyl) → Ga⁻ + C2H3", "note": "One determinant may give only part of the spin–orbit lowering of the free Ga⁻, so thresholds that produce it may be too high.", "ωB97M-V": 2.86, "PBE0-D3(BJ)": 2.62, "r²SCAN-D4": 2.43, "B2GP-PLYP-D3(BJ)": 2.9, "CCSD(T)": 2.79}, {"member": "e⁻ + GaMe2(vinyl) → GaMe2⁻ + C2H3", "ωB97M-V": 2.64, "PBE0-D3(BJ)": 2.61, "r²SCAN-D4": 2.46, "B2GP-PLYP-D3(BJ)": 2.7, "CCSD(T)": 2.63}], "agreement": {"margin": 0.05, "all methods": {"on_each_member's_sign": {"agree": 2, "disagree": 0}, "on_each_pair's_order": {"agree": 0, "disagree": 0, "too_close_to_tell": 1}}, "PBE0-D3(BJ) against ωB97M-V": {"on_each_member's_sign": {"agree": 2, "disagree": 0}, "on_each_pair's_order": {"agree": 0, "disagree": 0, "too_close_to_tell": 1}, "mean_difference": -0.135, "mean_absolute_difference_as_percent_of_the_mean_size": 4.9, "mean_absolute_difference_in_changes_between_members_as_percent_of_their_mean_size": 95.5}, "r²SCAN-D4 against ωB97M-V": {"on_each_member's_sign": {"agree": 2, "disagree": 0}, "on_each_pair's_order": {"agree": 0, "disagree": 0, "too_close_to_tell": 1}, "mean_difference": -0.305, "mean_absolute_difference_as_percent_of_the_mean_size": 11.1, "mean_absolute_difference_in_changes_between_members_as_percent_of_their_mean_size": 113.6}, "B2GP-PLYP-D3(BJ) against ωB97M-V": {"on_each_member's_sign": {"agree": 2, "disagree": 0}, "on_each_pair's_order": {"agree": 1, "disagree": 0}, "mean_difference": 0.05, "mean_absolute_difference_as_percent_of_the_mean_size": 1.8, "mean_absolute_difference_in_changes_between_members_as_percent_of_their_mean_size": 9.1}, "CCSD(T) against ωB97M-V": {"on_each_member's_sign": {"agree": 2, "disagree": 0}, "on_each_pair's_order": {"agree": 1, "disagree": 0}, "mean_difference": -0.04, "mean_absolute_difference_as_percent_of_the_mean_size": 1.5, "mean_absolute_difference_in_changes_between_members_as_percent_of_their_mean_size": 27.3}}}]}